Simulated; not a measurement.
{"formula": "LiNbS2", "space_group": "P6_3/mmc", "property": "band gap", "method": {"name": "HSE06, without phonons or spin–orbit coupling, but for the values that name the coupling", "program": "dft", "known_error": "In our tests on 150 semiconductors to which it gave 1 to 4 eV, HSE06 missed the measured gap by 0.3 eV on average, and was up to about 1 eV too narrow in ionic ones."}, "notes": ["HSE06's band edges were sought on its k-mesh, at points where the ground state's bands lie at or near their edges, and where its own levels pointed to a narrower gap. So a place that symmetry doesn't fix is usually taken from those bands, and is only rough.", "Coordinates of k are in the reciprocal axes of the conventional cell."], "values": {"band_gap_eV": 1.14, "gap_type": "indirect", "valence_top_at": "Γ", "conduction_bottom_at": "near k = (0.17, 0.17, 0)", "least_direct_gap_eV": 1.95, "least_direct_gap_at": "H", "band_gap_with_spin_orbit_eV": 1.14}, "structure": {"cell": {"a": 3.371, "c": 12.891}, "sites": [["Li", "2a", 0, 0, 0], ["Nb", "2b", 0, 0, 0.25], ["S", "4f", "1/3", "2/3", 0.1281]], "relaxed_in": "r²SCAN", "starting_structure": "a measured one from the Crystallography Open Database"}, "ground_state": {"method": "r²SCAN", "program": "dft", "energy_above_hull_meV_per_atom": 0, "band_gap_eV": 0.82, "magnetic_order": "none"}, "notes_on_the_results": {"notes": ["Spin–orbit coupling doesn't change the gap in r²SCAN on this structure, and so is taken not to change HSE06's."]}, "run_times": {"this_property": ["HSE06 single point with band energies (8 atoms, 192 k-points, bands at 8 k-points): 16 s on 16 vCPUs (AMD EPYC).", "HSE06 single point (8 atoms, 192 k-points): 15 s on 16 vCPUs (AMD EPYC).", "r²SCAN+SOC single point with band energies (8 atoms, 192 k-points, with a search for the band edges over many further k-points): 5 s on 16 vCPUs (AMD EPYC).", "Together these used 9.6 vCPU-minutes.", "Of these, the runs added for a study of the band edges with spin–orbit coupling (methods run: r²SCAN+SOC) used 80 vCPU-seconds.", "A calculation may also rest on runs that weren't added for it."]}}